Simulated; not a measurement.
{"formula": "MnO(PO4)", "space_group": "C2/c", "property": "altermagnetism and spin splitting", "method": {"name": "r²SCAN+U (U = 1.7 eV on Mn)", "program": "dft", "known_error": "Its classing of a given order agreed with a second analysis for all 137 antiferromagnets in our tests, so it is as sure as the calculated order and structure."}, "notes": ["The remaining notes are on the crystal's structure and ground state.", "A non-collinear magnetic order, of which none was calculated, may be lower.", "In our tests on oxides, the gap in r²SCAN with a U missed measured ones by 0.5 eV on average, and was about as often too wide as too narrow.", "r²SCAN+U can choose the wrong magnetic order, or give one to a crystal that really has none."], "caution": "The crystal's structure or ground state is in some doubt; see the notes after the results.", "values": {"is_altermagnet": false, "largest_spin_moment_within_a_sphere_μB": 2.56}, "structure": {"cell": {"a": 7.088, "b": 7.048, "c": 7.063, "beta": 119.26}, "sites": [["Mn", "4c", 0.25, 0.25, 0], ["P", "4e", 0, 0.1249, 0.25], ["O", "4e", 0, 0.6621, 0.25], ["O", "8f", 0.1052, 0.2627, 0.1598], ["O", "8f", 0.1717, 0.0041, 0.4333]], "relaxed_in": "r²SCAN+U (U = 1.7 eV on Mn)", "starting_structure": "a calculated one from the Open Quantum Materials Database"}, "ground_state": {"method": "r²SCAN+U", "program": "dft", "energy_above_hull_meV_per_atom": 165, "magnetic_order": "antiferromagnetic"}, "notes_on_the_results": {"notes": ["In the calculated order, spins are parallel out to 3.58 Å, and opposed in half of the Mn–Mn pairs at 4.99 Å and in all at 6.10 Å. The real crystal's pattern can be another.", "It isn't an altermagnet, since a translation takes one spin's atoms to the other's, which makes the two spins' bands the same at every k-point. None of the orders that were searched is one.", "The remaining notes are on the crystal's structure and ground state.", "In its magnetic order, a distortion shifts atoms by up to 0.01 Å, which is averaged out in the structure that is given."]}}